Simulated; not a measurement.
{"formula": "CsNpNbO6", "space_group": "Imma", "property": "magnetic ordering temperature, exchange couplings and magnons", "method": {"name": "r²SCAN+U (U = 1 eV on Np) fit to collinear orders' energies, with a classical Monte Carlo", "program": "The DFT code and UppASD 6.0.2", "known_error": "Our tests had too few crystals with such spins to give its error."}, "notes": ["The couplings are from the energies of collinear orders, with the relaxed crystal held. 14 runs were made, in cells of up to 36 atoms. The k-meshes have 18 to 27 points.", "The Curie–Weiss temperature is much rougher than an ordering temperature, and can have the wrong sign where couplings compete.", "With the same couplings, quantum spins S would have mean-field and Curie–Weiss temperatures (S + 1)/S times as large as these classical ones.", "With a U the couplings and magnons may still be too strong. Classical spins order too low, which can hide that in the temperature.", "The remaining notes are on the crystal's structure and ground state.", "The ground state's moments on neptunium are the spins alone, without the orbital moments that spin–orbit coupling brings. The real moments on neptunium, and their order, may be quite different, or they may vanish.", "With spin–orbit coupling a gap in r²SCAN+U is usually too narrow, so it needn't be nearer the real one than the gap without.", "r²SCAN+U can choose the wrong magnetic order, or give one to a crystal that really has none."], "caution": "The crystal's structure or ground state is in some doubt; see the notes after the results.", "values": {"neel_temperature_K": null}, "structure": {"cell": {"a": 7.436, "b": 7.787, "c": 10.713}, "sites": [["Cs", "4e", 0, 0.25, 0.6164], ["Np", "4a", 0, 0, 0], ["Nb", "4c", 0.25, 0.25, 0.25], ["O", "4e", 0, 0.25, 0.3056], ["O", "4e", 0, 0.25, 0.9262], ["O", "16j", 0.194, 0.0671, 0.1253]], "relaxed_in": "r²SCAN+U (U = 1 eV on Np)", "starting_structure": "a calculated one from the Alexandria database"}, "ground_state": {"method": "r²SCAN+U", "program": "dft", "energy_above_hull_meV_per_atom": 0, "magnetic_order": "antiferromagnetic"}, "notes_on_the_results": {"notes": ["Because of the f moments of Np, none of the figures below is given as a value.", "They are fitted to E = −Σ J e·e over pairs of unit vectors, so a positive J favours parallel spins. There are 6 couplings, out to 7.8 Å, which take in those of longer bonds. Of the couplings, 1 is too small to tell from none, and taken as none. The fit misses the energies by 0.01 meV per spin, where those energies span 6.6 meV per spin. The spins are Np 1.0 μB, by the orders' net moments. Spin–orbit coupling is left out, and the functional describes the f moments of Np badly, so what follows may be far from the truth.", "The chief couplings in meV, each with the first atom's number of such neighbours and how their spins lie: Np–Np −2.60 (2 at 3.89 Å, opposed), +0.01 (4 at 6.52 Å, parallel), −0.01 (2 at 7.44 Å, parallel), −0.35 (4 at 7.59 Å, opposed), +0.06 (2 at 7.79 Å, parallel).", "All of one atom's couplings add up to: Np +6.74 meV. In such a sum each counts as positive where it favours this order. In the model, parallel spins lie 6.6 meV per spin above this order, with the structure held.", "In the model this order is stable against every small turn, so no spiral, canting or other order lies lower.", "In a classical Monte Carlo (UppASD) it orders at 14 K, against 26 K in mean field. The Curie–Weiss temperature is −25 K for these classical spins.", "Magnons, by UppASD's linear spin-wave theory without anisotropy: their band is 14 meV wide, and long waves travel at 8.1 km/s in the fastest direction and 3.3 in the slowest.", "The remaining notes are on the crystal's structure and ground state.", "The ground state's band edges weren't searched for again with spin–orbit coupling, so its gap with that may be too wide."]}, "run_times": {"this_property": ["r²SCAN+U single point, 12 runs (36 atoms, spin-polarised): from 21 s (3×3×3 k-mesh) to 59 s (18 k-points) on 16 vCPUs, summing to 8.3 min.", "r²SCAN+U single point, 2 runs (18 atoms, 3×3×3 k-mesh, spin-polarised): 45 to 54 s each on 4 vCPUs (Intel Xeon).", "UppASD, classical Heisenberg Monte Carlo temperature scan with the model's ground state and spin waves (4 spins and 28 couplings per cell, supercells of some thousands of spins): 43 s on 16 vCPUs (AMD EPYC).", "Together these used 2.5 vCPU-hours."]}}